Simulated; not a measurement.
{"compound": "Ta2Br10", "formula": "Br10Ta2", "g_per_mol": 1160.9, "ligands_with_charges_guessed_from_their_bond_lengths": {"Br": "[Br-], bound 8 by 1 Br, 2 by 1 Br to 2 metal atoms"}, "crystal": "The start is a measured structure (at 293 K, Habermehl et al., 2010, doi:10.1107/S1600536810032538; COD 2228059). As it's used here, it's in C2/m and is made of molecules, with 3 Br10Ta2 in a primitive cell.", "method": "Plane-wave PAW DFT in VASP 6.6.1, at 520 eV, without spin–orbit coupling. rev-vdW-DF2 relaxed the crystal, with its cell and in its starting symmetry unless a mode at Γ proved clearly unstable, and the free molecule. r²SCAN-D4, r²SCAN+rVV10 and, in all but the dearest crystals, PBE0-D4 are single points on those structures. The compound is taken to stay this crystal and to evaporate whole: melting, other crystal forms, the loss of a ligand and decomposition weren't calculated, so a value doesn't show that it can be sublimed. Each molecule is in a cube that keeps it over 9 Å from its images, with a dipole correction. The crystal's k-mesh is 3×2×2 for its energies, in a primitive cell of 6.1×13.5×13.5 Å. PBE0's exact exchange is cut off at 7 Å in both phases. No other size of molecule was tried in the vapour. Every method shares rev-vdW-DF2's harmonic vibrations. The crystal has no thermal expansion or disorder, which overstates the entropy of sublimation and the pressure. The gas is ideal, with one conformer and any mirror image. Above its melting point the real pressure is the liquid's, which is lower. The vibrations come from finite differences, of 0.015 Å in the gas and 0.015 Å in the crystal, in a cell of 72 atoms at one k-point, with Phonopy and no dipole–dipole correction. Imaginary modes count as real, and none as under 8 cm⁻¹.", "known_errors": ["In a check against measurements, rev-vdW-DF2 met our marks for enthalpies and temperatures, but missed our mark for changes between like compounds. They're mostly halides, carbonyls, cyclopentadienyls and β-diketonates, with no amide or alkoxide. Some vibrations, single points and gases' shapes were redone after its first scores.", "On 69 measured crystals the enthalpy's mean error was 13% in rev-vdW-DF2, 13% in r²SCAN-D4, 19% in r²SCAN+rVV10 and 11% in PBE0-D4, with biases of +8%, +3%, +17% and +3%. Part of that is the measurements', as two of one compound differ by 13% on average, in the 39 that have several. In rev-vdW-DF2 the change between 92 like pairs was off by 14 kJ/mol (81% of its mean size), with the right sign in 40 of the 53 changes of 10 kJ/mol or more.", "On 29, the kelvins at which a measured pressure is reached were off by 8%, 12%, 8% and 12%, in that order of methods, and the pressures by a mean 1.0, 1.6, 1.0 and 1.7 powers of ten. For the 16 metal-organics, hypothetical packings included, log10 of the calculated pressure over the measured one averaged +1.2, +1.9, +0.1 and +2.4, and 9 M(acac)3's entropies of sublimation were 12 to 20% too high, which r²SCAN+rVV10's high enthalpies offset.", "Hypothetical packings were off by 24% in 25 enthalpies and 15% in 6 temperatures, in rev-vdW-DF2. The worst temperature, ZrBr4's, was off by -44%.", "A second DFT program, our DFT code, repeated 44 early crystals' static energies on the same structures. It differed by a mean 1.5% in r²SCAN+rVV10, but was always lower in rev-vdW-DF2: by 4 to 7% for compounds with carbon, and by up to 18% for halides.", "In small crystals, 680 eV (six tested) or finer grids (five) moved the static energies by 0.6% at most. Another 3 Å on the least vacuum and the mesh's least repeat (eleven) moved them by up to 0.3%, or 2% in SbI3. A larger cell for the vibrations moved six crystals' entropies by up to 1.6%, and their lowest optical modes by up to 7%, but in 39 whose first cell had forces of over 0.04 eV/Å it moved the entropy by up to 6%, and in 17 of those a low mode by 10 to 58%. ", "For a random 30 early molecules of over 35 atoms, a longer search of the gas's shapes, from another seed, gained at most 0.6 kJ/mol (0.3% of the static energy). "], "spin": {"net_unpaired_electrons": "0", "about": "No other spin of the crystal's own molecule was calculated. The monomer's spin was chosen separately."}, "sublimation": [{"change": "Ta2Br10, crystal → Ta2Br10, gas", "static_energy_kJ_per_mol": {"rev-vdW-DF2": 151.9, "r²SCAN-D4": 114.7, "r²SCAN+rVV10": 144.5, "PBE0-D4": 144.7, "range": "37.2 kJ/mol, 27% of their mean size"}, "enthalpy_at_298_K_kJ_per_mol": {"rev-vdW-DF2": 146.9, "r²SCAN-D4": 109.7, "r²SCAN+rVV10": 139.5, "PBE0-D4": 139.7, "range": "37.2 kJ/mol, 28% of their mean size"}, "entropy_at_298_K_and_1_bar_J_per_mol_K": 215, "zero_point_change_kJ_per_mol": -1.8}, {"change": "1/2 Ta2Br10, crystal → TaBr5 (the monomer), gas", "static_energy_kJ_per_mol": {"rev-vdW-DF2": 105.4, "r²SCAN-D4": 81.4, "r²SCAN+rVV10": 101.4, "PBE0-D4": 100.3, "range": "24.0 kJ/mol, 25% of their mean size"}, "enthalpy_at_298_K_kJ_per_mol": {"rev-vdW-DF2": 100.5, "r²SCAN-D4": 76.5, "r²SCAN+rVV10": 96.5, "PBE0-D4": 95.4, "range": "24.0 kJ/mol, 26% of their mean size"}, "entropy_at_298_K_and_1_bar_J_per_mol_K": 194, "zero_point_change_kJ_per_mol": -1.7}], "vapour_pressure_over_the_crystal": {"°C": [25, 75, 125, 175], "log10_Pa": {"rev-vdW-DF2": [-2.5, 0.0, 1.9, 3.4], "r²SCAN-D4": [1.7, 3.7, 5.1, 6.2], "r²SCAN+rVV10": [-1.8, 0.7, 2.4, 3.8], "PBE0-D4": [-1.6, 0.8, 2.6, 4.0], "range": [4.2, 3.7, 3.2, 2.8]}, "K_at_which_it_is_133_Pa_(1_Torr)": {"rev-vdW-DF2": 405, "r²SCAN-D4": 307, "r²SCAN+rVV10": 388, "PBE0-D4": 384, "range": "98 K, 26% of their mean size"}, "share_of_the_molecules_there": {"Ta2Br10": {"rev-vdW-DF2": 1.3e-05, "r²SCAN-D4": 2.9e-05, "r²SCAN+rVV10": 2.1e-05, "PBE0-D4": 1.2e-05}, "TaBr5 (the monomer)": {"rev-vdW-DF2": 1.0, "r²SCAN-D4": 1.0, "r²SCAN+rVV10": 1.0, "PBE0-D4": 1.0}}}, "parts_of_the_first_static_energy_kJ_per_mol": {"parting_the_rigid_molecules_in_rev-vdW-DF2": 152.7, "their_relaxing_in_the_gas_in_rev-vdW-DF2": -0.7, "the_D4_term_of_r²SCAN-D4": 74.3, "the_D4_term_of_PBE0-D4": 165.0}, "in_rev-vdW-DF2": {"mean_bonds_Å": {"measured": {"Ta–Br": 2.526}, "relaxed_crystal": {"Ta–Br": 2.543}, "gas": {"Ta–Br": 2.543}}, "crystal": {"density_g_per_cm3": 5.178, "short_contacts_between_molecules_Å": {"Br···Br": 3.74}, "lowest_optical_modes_at_Γ_cm-1": "20 20 22 22 23 26 28 32 32 33 34 34", "space_group": "C2/m", "hall_symbol": "-C 2y", "cell_Å_and_degrees": [19.438, 18.727, 6.137, 90.0, 90.507, 90.0], "fractional_sites": "Ta 0.0000 0.3894 0.5000; Ta 0.6669 0.3894 0.9883; Br 0.8965 0.4018 0.7322; Br 0.0562 0.3066 0.7494; Br 0.0526 0.5000 0.7332; Br 0.7231 0.3068 0.7416; Br 0.0633 0.9016 0.7504; Br 0.1107 0.8069 0.2360; Br 0.7705 0.4019 0.2257; Br 0.7193 0.5000 0.7580; Br 0.6142 0.5000 0.2179"}, "gas": {"Ta2Br10": {"search": "The learned potential OrbMol-v2 relaxed 8 shaken starts, with any groups turned, and no other isomer tried. DFT relaxed the shape that it has in the crystal's start, and the potential's lowest. They ended within 0.3 kJ/mol.", "ligand_atoms_at_bonding_distance": "Ta has 6 Br (×2)", "dipole_D": 0.0, "symmetry_within_0.3_Å": {"symmetry_number": 4}, "lowest_modes_cm-1": "31 32 33 34 59 62 63 64 77 78 87 95", "structure_Å": "Ta -0.695 -1.317 -1.475; Ta 0.695 1.317 1.475; Br -0.727 -2.982 0.360; Br -0.507 0.643 -2.980; Br 0.591 -2.758 -2.955; Br -2.988 -1.787 -2.136; Br 0.727 2.982 -0.360; Br 0.507 -0.643 2.980; Br -0.591 2.758 2.955; Br 2.988 1.787 2.136; Br 1.631 -0.443 -0.373; Br -1.631 0.443 0.373"}, "TaBr5 (the monomer)": {"search": "The learned potential OrbMol-v2 relaxed 32 shaken starts, with its groups turned and its ligands swung about the metal. DFT relaxed the shape that it has in the crystal's start, and the potential's lowest. They ended within 0.3 kJ/mol.", "net_unpaired_electrons": 0, "ligand_atoms_at_bonding_distance": "Ta has 5 Br", "dipole_D": 0.01, "symmetry_within_0.3_Å": {"symmetry_number": 6}, "lowest_modes_cm-1": "36 36 94 94 111 114 114 190 237 245 268 268", "structure_Å": "Ta 0.000 0.000 0.000; Br 1.282 0.744 -1.930; Br 0.866 -1.771 1.427; Br -2.149 1.027 0.503; Br -1.141 -1.697 -1.413; Br 1.141 1.697 1.413"}}}, "run_times": ["r²SCAN single point on a molecule, to choose its spin, in VASP, 3 runs (6 to 12 atoms): 44 to 116 s each on 16 vCPUs (AMD EPYC, Intel Xeon).", "rev-vdW-DF2 relaxation of a crystal and its cell in VASP (36 atoms): 1,868 s on 16 vCPUs (AMD EPYC).", "rev-vdW-DF2 force constants of a crystal by finite differences in VASP (72 atoms): 4,034 s on 16 vCPUs (AMD EPYC).", "phonons and free energies from the force constants, in Phonopy (36 atoms): 4 s on 4 vCPUs (AMD EPYC).", "single points on a crystal, up to r²SCAN+rVV10, in VASP (36 atoms): 523 s on 16 vCPUs (AMD EPYC).", "single points on a crystal, up to PBE0, in VASP (36 atoms): 8,215 s on 32 vCPUs (AMD EPYC).", "rev-vdW-DF2 single point on a molecule in its crystal's shape, in VASP, 2 runs (12 atoms): 71 to 77 s each on 16 vCPUs (AMD EPYC).", "a search of a molecule's shapes, with the learned potential OrbMol-v2, 2 runs (6 to 12 atoms): 13 to 19 s each on 8 vCPUs (AMD EPYC).", "rev-vdW-DF2 relaxation of a molecule in VASP, 4 runs (6 to 12 atoms): 175 to 612 s each on 16 vCPUs (AMD EPYC).", "rev-vdW-DF2 force constants of a molecule by finite differences in VASP, 2 runs (6 to 12 atoms): 474 to 779 s each on 16 vCPUs (AMD EPYC, Intel Xeon).", "single points on a molecule, up to r²SCAN+rVV10, in VASP, 2 runs (6 to 12 atoms): 126 to 311 s each on 16 vCPUs (AMD EPYC, Intel Xeon).", "single points on a molecule, up to PBE0, in VASP, 2 runs (6 to 12 atoms): 66 to 161 s each on 16 vCPUs (AMD EPYC, Intel Xeon)."]}